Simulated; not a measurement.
{"formula": "BaSr7Fe8O24", "space_group": "Pm-3m", "property": "relaxed structure and formation energy", "method": {"name": "r²SCAN+U (U = 2.5 eV on Fe)", "program": "dft", "known_error": "On oxides and halides with a U in our tests, it missed measured formation enthalpies by 0.03 eV per atom and volumes by 1% on average. Its competing phases and elements may have used any of our builds. Put on one zero, their energies agreed within 0.13 meV per atom in nine of ten, but about one magnetic run in fifty ended in another state."}, "notes": ["A learned potential took the relaxation's first steps, and DFT finished it. No distortion of lower symmetry was looked for, except any that an order of spins or orbitals brings, so the crystal may be unstable against one.", "The hull is built from a list of measured and predicted phases of these elements, in the same method. Most of those were relaxed by a learned potential and then loosely by DFT, which in a few left the potential's cell as it was.", "The energies of the metals with a U, and of O₂, F₂ and Cl₂, each have a shift that is fitted to measured formation enthalpies.", "The states at the Fermi level are averaged over about 0.1 eV.", "A label such as Sr1 counts that element's sites, in the structure's order.", "The formation energy is relative to bcc Ba, fcc Sr (ferromagnetic in r²SCAN, unlike the real metal; the moments lower that metal by about 8 meV per Sr atom), Fe's fitted energy and O₂'s fitted energy.", "Our list of phases has no other structure of this formula, so none was compared.", "The relaxed crystal is itself among the listed phases, one from the Materials Project.", "r²SCAN+U can choose the wrong magnetic order, or give one to a crystal that really has none."], "caution": "Some of these results are doubtful; see the notes after them.", "structure": {"cell": {"a": 7.729}, "sites": [["Ba", "1a", 0, 0, 0], ["Sr", "1b", 0.5, 0.5, 0.5], ["Sr", "3c", 0, 0.5, 0.5], ["Sr", "3d", 0.5, 0, 0], ["Fe", "8g", 0.2512, 0.2512, 0.2512], ["O", "12i", 0, 0.254, 0.254], ["O", "12j", 0.5, 0.251, 0.251]], "relaxed_in": "r²SCAN+U (U = 2.5 eV on Fe)", "before_relaxation": {"source": "a calculated one from the Materials Project", "space_group": "Pm-3m", "cell": {"a": 7.864}, "sites": [["Ba", "1a", 0, 0, 0], ["Sr", "1b", 0.5, 0.5, 0.5], ["Sr", "3c", 0, 0.5, 0.5], ["Sr", "3d", 0.5, 0, 0], ["Fe", "8g", 0.2511, 0.2511, 0.2511], ["O", "12i", 0, 0.2545, 0.2545], ["O", "12j", 0.5, 0.251, 0.251]]}}, "values": {"formation_energy_eV_per_atom": -2.225, "energy_above_hull_meV_per_atom": 8, "band_gap_eV": 0.0, "states_at_fermi_level_per_eV_per_atom": 0.12, "unenhanced_sommerfeld_coefficient_mJ_per_K2_per_mol_of_atoms": 0.29, "density_g_per_cm3": 5.69, "volume_Å3_per_atom": 11.54, "magnetic_order": "ferromagnetic", "kind_of_order_is_decided_in_this_method": true, "net_moment_μB_per_formula_unit": 32.01, "dimensions_of_bonding": 3, "is_polar": false, "nearest_neighbours_Å": {"Fe–O": 1.92, "Sr–O": 2.69, "Ba–O": 2.78}, "neighbours": {"Ba": "12 O at 2.78 Å [BaO₁₂ cuboctahedron]", "Sr1, Sr2 and Sr3": "12 O at 2.69 to 2.74 Å [SrO₁₂ cuboctahedron]", "Fe": "6 O (3 at 1.92 and 3 at 1.94 Å) [FeO₆ octahedron]", "O1": "2 Fe at 1.94 Å (178° apart), 3 Sr (1 at 2.69 and 2 at 2.73 Å) and 1 Ba at 2.78 Å", "O2": "2 Fe at 1.92 Å (180° apart) and 4 Sr (1 at 2.72, 2 at 2.73 and 1 at 2.74 Å)"}, "shortest_distances_of_other_pairs_Å": {"Sr–Fe": 3.33, "Ba–Fe": 3.36, "Fe–Fe": 3.85, "Ba–Sr": 3.86, "Sr–Sr": 3.86}, "lowest_mixture_of_other_formulas": [{"formula": "SrFeO3", "space_group": "Pm-3m", "share_of_atoms": 0.875, "formation_energy_eV_per_atom": -2.236, "structure_is_from": "the Materials Project"}, {"formula": "BaFeO3", "space_group": "R3m", "share_of_atoms": 0.125, "formation_energy_eV_per_atom": -2.208}], "energy_above_that_mixture_meV_per_atom": 8}, "notes_on_the_results": {"notes": ["Through its 12 O, Ba shares faces with 6 Sr and 8 Fe, and corners with 12 Sr. Through its 12 O, Sr1 shares faces with 6 Sr and 8 Fe, and corners with 12 Sr. Through its 12 O, Sr2 shares faces with 6 Sr and 8 Fe, and corners with 4 Ba and 8 Sr. Through its 12 O, Sr3 shares faces with 2 Ba, 4 Sr and 8 Fe, and corners with 12 Sr. Through its 6 O, Fe shares faces with 1 Ba and 7 Sr, and corners with 6 Fe (Fe–O–Fe 178 to 180°).", "The Fe ions lie on a symmetry axis and, by a rough count from the net moment, may have their d level partly filled, and no run started from a Jahn–Teller distortion that alternates from ion to ion. So r²SCAN+U could have missed a gap that needs such a distortion, or an order of the orbitals or charges.", "Occupations of the d shells' natural orbitals, out of 1 for each spin, with U = 2.5 eV on Fe: Fe, majority 1.00 × 3, 0.87 × 2 and minority 0.28 × 2, 0.17 × 3.", "The electrons with a U may settle in several states, and this is the lowest that a search found in this cell.", "The crystal comes out as a metal with its U, which suits insulators: a U favours moments, and an order of charges or orbitals that would open a gap can be missed."]}, "run_times": {"relaxation_and_ground_state": ["The learned potential PET-OMat, first guess at the structure, which DFT may not use (40 atoms): 8 s on 4 vCPUs (AMD EPYC).", "r²SCAN+U single point, 14 runs (40 atoms): from 35 s to 3.0 min (both of those: 3×3×3 k-mesh, spin-polarised, light settings) on 4 vCPUs (Intel Xeon), summing to 24 min.", "r²SCAN+U single point, 25 runs (spin-polarised): from 16 s (40 atoms, 108 k-points, light settings) to 2.6 min (80 atoms, 128 k-points) on 16 vCPUs, summing to 25 min.", "r²SCAN+U search for the lowest filling of the orbitals, 2 runs (40 atoms, 2×2×2 k-mesh, spin-polarised, light settings): 57 to 58 s each on 4 vCPUs (Intel Xeon).", "r²SCAN+U relaxation, 4 runs (spin-polarised): from 21 s (40 atoms, 5×5×5 k-mesh, 5 steps) to 4.5 min (40 atoms, 256 k-points, 4 steps) on 16 vCPUs, summing to 9.4 min.", "r²SCAN+U single point with band energies, 2 runs (40 atoms, 256 k-points, spin-polarised): 47 s (bands at 2 k-points) and 63 s (bands at 36 k-points) on 16 vCPUs (Intel Xeon).", "Together these used 11 vCPU-hours."]}}